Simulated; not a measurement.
{"formula": "NaLiY2F8", "space_group": "Cmcm", "property": "refractive index and optical absorption", "method": {"name": "r²SCAN by independent particles, moved to HSE06's gap, without excitons, local fields, phonons or spin–orbit coupling", "program": "dft", "known_error": "In our tests on 54 crystals with direct gaps over 1.2 eV, it missed the refractive index measured below the gap by 3% on average, while Abbe numbers were about a quarter too high, and absorption near the edge was often only half the measured."}, "notes": ["The onsets rest on HSE06's gap, which is too narrow in such halides, and leave out excitons, which lower a real edge and so take back part of that error. In our tests on five, that gap lay from 1.5 eV under the measured edge of absorption to 0.3 above it.", "The remaining notes are on the crystal's structure and ground state.", "The gap of a halide in r²SCAN is typically 25 to 35% too narrow, by our tests."], "values": {"refractive_index_at_long_wavelengths": 1.47, "electronic_permittivity": 2.15, "refractive_index_at_589_nm": 1.47, "birefringence_at_long_wavelengths": 0.002, "birefringence_at_589_nm": 0.002, "abbe_number": 100, "onset_of_direct_absorption_at_1_per_μm_eV": 9.67, "onset_above_band_gap_eV": 0.07, "onset_of_direct_absorption_at_10_per_μm_eV": 10.44, "direct_absorption_at_589_nm_per_μm": 0, "efficiency_of_an_ideal_solar_cell_0.5_μm_thick_by_direct_absorption_percent": 0.0}, "structure": {"cell": {"a": 10.447, "b": 8.275, "c": 7.017}, "sites": [["Na", "4c", 0, 0.3388, 0.25], ["Li", "4a", 0, 0, 0], ["Y", "8g", 0.1864, 0.7358, 0.25], ["F", "4c", 0, 0.6067, 0.25], ["F", "4c", 0, 0.913, 0.25], ["F", "8g", 0.2175, 0.4712, 0.25], ["F", "16h", 0.1371, 0.1996, 0.0514]], "relaxed_in": "r²SCAN", "starting_structure": "a measured one from the Crystallography Open Database"}, "ground_state": {"method": "r²SCAN", "program": "dft", "energy_above_hull_meV_per_atom": 15, "magnetic_order": "none"}, "notes_on_the_results": {"notes": ["Every transition is moved up by 1.37 eV, which makes the least direct gap 9.60 eV, as in HSE06. That is also its band gap.", "The transition across r²SCAN's least direct gap, at Γ, is allowed: its Kane energy 2|p|²/m is 1.76 eV, as a mean over polarisations (5.3 along a, 0.00 along b and 0.00 along c). Another strong transition lies only 0.11 eV higher, and isn't counted.", "Some polarisation reaches 1 per μm at 9.61 eV, and at 9.87 eV all of them do, a spread of 0.26 eV. By axis, it is first reached at 9.61 eV along a, 9.73 eV along b and 9.87 eV along c.", "Up to 17 eV, the mean ε₂, smoothed, has a peak of 4.0 at 12.8 eV."]}, "run_times": {"this_property": ["HSE06 single point with band energies (24 atoms, 3×3×3 k-mesh, bands at 5 k-points): 20 s on 16 vCPUs (Intel Xeon).", "r²SCAN single point with independent-particle optics, 2 runs (24 atoms, 60 k-points): 26 s (1 k-point for the optics, 75 empty bands) and 7.1 min (102 empty bands) on 4 vCPUs (AMD EPYC).", "Together these used 35 vCPU-minutes."]}}